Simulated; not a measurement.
{"material": "amorphous TbYO₃ on GaN", "family": "amorphous insulators on GaN and silicon carbide", "design": {"channel": "GaN", "host": "Tb", "guest": "Y", "share": 0.5, "nitrogen": 0}, "what": "one periodic stack of amorphous TbYO₃ and GaN(0001), with two interfaces", "formula": "Ga120Tb20Y20H18N120O69", "method": "Quenched from the melt with the learned potential PET-MAD, and partly relaxed in r²SCAN (our DFT code) with the channel's inner planes held. The barriers use this stack's line-up, HSE06 edges for the channel, and dielectric-dependent PBE0 edges for the vibrating glass. The channel is two mirrored halves, whose backs are capped with hydrogen and face each other across a gap.", "check_against_measurements": {"summary": "Barriers for holes were compared with 18 photoemission values from three groups, mostly of simple oxides on GaN. A change of insulator within one group's values was 0.63 eV off, against 1.03 eV for predicting no change, but among the metal oxides alone it was hardly better than predicting no change. Barriers for electrons failed the same check (1.6 eV off, no better than no change), and oxynitrides, the interface's own dipole and the other properties are unchecked.", "properties": {"barrier for holes": {"bar": "missed, with an error in a change of 0.63 eV, where 0.5 was allowed and predicting no change gives 1.03", "least_change_taken_as_resolved": "0.65 eV"}}, "failed": {"barrier for electrons": "an error in a change of 1.63 eV, against a bar of 0.50 and 1.60 for predicting no change"}}, "known_limit": "Against 12 measured cases on GaN and SiC, ten of this method's conduction edges were within about 0.8 eV, as often high as low. MgO's was about 3 eV too low, and that of an oxide of Al and Ti 1.5 eV too high. So a change in the barrier for electrons between insulators was no better than predicting none. Where our DFT code holds a lanthanide's 4f shell in the core, it uses pslibrary's PAW files with an added f projector. That projector was set by agreement with VASP, so a repeat in VASP isn't wholly independent.", "caveats": ["The learned potential treated Tb as Y. DFT has Tb with its 4f shell in the core, so the edges leave out any 4f levels.", "By our own rule, a cell is partly crystallised if its cations' strongest Bragg peak is over half a perfect crystal's. Glassy ones have 0.15 to 0.4 of it, and some lie between.", "The hybrid's gaps of these glasses can miss those of real films by about 2 eV either way. Silica's is 9.9 eV against a measured 8.9 (Afanas'ev and Stesmans, 2000), and MgO's barriers on GaN are 2.3 eV for holes and 0.1 for electrons, against a measured 1.2 and 2.8 (Supardan and colleagues, 2019)."], "quench_ps": 13.8, "partly_crystallised": false, "strongest_bragg_peak_of_the_cations": 0.282, "barriers_ev": {"electrons": 2.06, "holes": 0.413}, "r2scan_gap_at_one_k_point_ev": 2.039, "largest_force_left_ev_angstrom": 0.381, "structure_from_learned_potential": {"lattice_angstrom": [[9.567, 5.524, 0.0], [-9.567, 5.524, 0.0], [0.0, 0.0, 46.54]], "sites_fractional": [["Ga", 0.986, 0.4898, 0.6023], ["Ga", 0.1698, 0.8215, 0.6048], ["Ga", 0.9986, 0.9936, 0.6036], ["Ga", 0.1667, 0.3408, 0.6034], ["Ga", 0.3334, 0.6656, 0.5948], ["Ga", 0.3296, 0.1648, 0.595], ["Ga", 0.5006, 0.5011, 0.6072], ["Ga", 0.6696, 0.8363, 0.6016], ["Ga", 0.5022, 0.0, 0.6055], ["Ga", 0.6679, 0.3319, 0.6056], ["Ga", 0.8336, 0.6642, 0.6033], ["Ga", 0.8382, 0.1656, 0.6038], ["N", 0.1612, 0.6557, 0.588], ["N", 0.3322, 0.9965, 0.5903], ["N", 0.1639, 0.169, 0.5897], ["N", 0.3382, 0.5001, 0.5891], ["N", 0.4989, 0.835, 0.5886], ["N", 0.4988, 0.3341, 0.5905], ["N", 0.6646, 0.6641, 0.59], ["N", 0.8374, 0.9992, 0.5882], ["N", 0.6681, 0.1655, 0.5905], ["N", 0.8253, 0.4966, 0.5882], ["N", 0.0056, 0.8296, 0.5898], ["N", 0.9996, 0.3318, 0.5882], ["Ga", 0.1638, 0.665, 0.546], ["Ga", 0.3333, 0.9972, 0.5469], ["Ga", 0.1637, 0.1666, 0.5466], ["Ga", 0.3344, 0.4979, 0.5465], ["Ga", 0.502, 0.8357, 0.5462], ["Ga", 0.5029, 0.3362, 0.5472], ["Ga", 0.6665, 0.6659, 0.5478], ["Ga", 0.8343, 0.0007, 0.5469], ["Ga", 0.6677, 0.1673, 0.5482], ["Ga", 0.832, 0.4996, 0.547], ["Ga", 0.0004, 0.8325, 0.5478], ["Ga", 0.9993, 0.3329, 0.547], ["N", 0.0, 0.5, 0.5333], ["N", 0.1667, 0.8333, 0.5333], ["N", 0.0, 0.0, 0.5333], ["N", 0.1667, 0.3333, 0.5333], ["N", 0.3333, 0.6667, 0.5333], ["N", 0.3333, 0.1667, 0.5333], ["N", 0.5, 0.5, 0.5333], ["N", 0.6667, 0.8333, 0.5333], ["N", 0.5, 0.0, 0.5333], ["N", 0.6667, 0.3333, 0.5333], ["N", 0.8333, 0.6667, 0.5333], ["N", 0.8333, 0.1667, 0.5333], ["Ga", 0.0, 0.5, 0.4913], ["Ga", 0.1667, 0.8333, 0.4913], ["Ga", 0.0, 0.0, 0.4913], ["Ga", 0.1667, 0.3333, 0.4913], ["Ga", 0.3333, 0.6667, 0.4913], ["Ga", 0.3333, 0.1667, 0.4913], ["Ga", 0.5, 0.5, 0.4913], ["Ga", 0.6667, 0.8333, 0.4913], ["Ga", 0.5, 0.0, 0.4913], ["Ga", 0.6667, 0.3333, 0.4913], ["Ga", 0.8333, 0.6667, 0.4913], ["Ga", 0.8333, 0.1667, 0.4913], ["N", 0.1667, 0.6667, 0.4775], ["N", 0.3333, 1.0, 0.4775], ["N", 0.1667, 0.1667, 0.4775], ["N", 0.3333, 0.5, 0.4775], ["N", 0.5, 0.8333, 0.4775], ["N", 0.5, 0.3333, 0.4775], ["N", 0.6667, 0.6667, 0.4775], ["N", 0.8333, 1.0, 0.4775], ["N", 0.6667, 0.1667, 0.4775], ["N", 0.8333, 0.5, 0.4775], ["N", 0.0, 0.8333, 0.4775], ["N", 1.0, 0.3333, 0.4775], ["Ga", 0.1667, 0.6667, 0.4355], ["Ga", 0.3333, 1.0, 0.4355], ["Ga", 0.1667, 0.1667, 0.4355], ["Ga", 0.3333, 0.5, 0.4355], ["Ga", 0.5, 0.8333, 0.4355], ["Ga", 0.5, 0.3333, 0.4355], ["Ga", 0.6667, 0.6667, 0.4355], ["Ga", 0.8333, 1.0, 0.4355], ["Ga", 0.6667, 0.1667, 0.4355], ["Ga", 0.8333, 0.5, 0.4355], ["Ga", 0.0, 0.8333, 0.4355], ["Ga", 1.0, 0.3333, 0.4355], ["N", 0.0, 0.5, 0.4217], ["N", 0.1667, 0.8333, 0.4217], ["N", 0.0, 0.0, 0.4217], ["N", 0.1667, 0.3333, 0.4217], ["N", 0.3333, 0.6667, 0.4217], ["N", 0.3333, 0.1667, 0.4217], ["N", 0.5, 0.5, 0.4217], ["N", 0.6667, 0.8333, 0.4217], ["N", 0.5, 0.0, 0.4217], ["N", 0.6667, 0.3333, 0.4217], ["N", 0.8333, 0.6667, 0.4217], ["N", 0.8333, 0.1667, 0.4217], ["Ga", 0.0, 0.5, 0.3796], ["Ga", 0.1667, 0.8333, 0.3796], ["Ga", 0.0, 0.0, 0.3796], ["Ga", 0.1667, 0.3333, 0.3796], ["Ga", 0.3333, 0.6667, 0.3796], ["Ga", 0.3333, 0.1667, 0.3796], ["Ga", 0.5, 0.5, 0.3796], ["Ga", 0.6667, 0.8333, 0.3796], ["Ga", 0.5, 0.0, 0.3796], ["Ga", 0.6667, 0.3333, 0.3796], ["Ga", 0.8333, 0.6667, 0.3796], ["Ga", 0.8333, 0.1667, 0.3796], ["N", 0.1667, 0.6667, 0.3659], ["N", 0.3333, 1.0, 0.3659], ["N", 0.1667, 0.1667, 0.3659], ["N", 0.3333, 0.5, 0.3659], ["N", 0.5, 0.8333, 0.3659], ["N", 0.5, 0.3333, 0.3659], ["N", 0.6667, 0.6667, 0.3659], ["N", 0.8333, 1.0, 0.3659], ["N", 0.6667, 0.1667, 0.3659], ["N", 0.8333, 0.5, 0.3659], ["N", 0.0, 0.8333, 0.3659], ["N", 1.0, 0.3333, 0.3659], ["H", 0.3333, 1.0, 0.344], ["H", 0.1667, 0.1667, 0.344], ["H", 0.3333, 0.5, 0.344], ["H", 0.5, 0.8333, 0.344], ["H", 0.6667, 0.6667, 0.344], ["H", 0.6667, 0.1667, 0.344], ["H", 0.8333, 0.5, 0.344], ["H", 0.0, 0.8333, 0.344], ["H", 1.0, 0.3333, 0.344], ["Ga", 0.0001, 0.4996, 0.9982], ["Ga", 0.171, 0.8395, 0.998], ["Ga", 0.9991, 0.0002, 0.0094], ["Ga", 0.1729, 0.3373, 0.0013], ["Ga", 0.3349, 0.6667, 0.0074], ["Ga", 0.337, 0.1702, 0.998], ["Ga", 0.5049, 0.5063, 0.9971], ["Ga", 0.6697, 0.8375, 0.0002], ["Ga", 0.5052, 0.0017, 0.9974], ["Ga", 0.6708, 0.3305, 0.9973], ["Ga", 0.8344, 0.6645, 0.9985], ["Ga", 0.8432, 0.1733, 0.0], ["N", 0.1675, 0.67, 0.0126], ["N", 0.3382, 0.0039, 0.0126], ["N", 0.1697, 0.1666, 0.0142], ["N", 0.3409, 0.5036, 0.0151], ["N", 0.5017, 0.835, 0.0139], ["N", 0.5033, 0.337, 0.0116], ["N", 0.671, 0.6703, 0.0131], ["N", 0.8339, 0.0025, 0.0156], ["N", 0.6713, 0.1656, 0.0133], ["N", 0.8347, 0.4998, 0.0131], ["N", 0.001, 0.832, 0.0136], ["N", 0.0075, 0.3399, 0.0146], ["Ga", 0.1646, 0.6666, 0.0559], ["Ga", 0.3347, 0.001, 0.0547], ["Ga", 0.1698, 0.1687, 0.0568], ["Ga", 0.3352, 0.4994, 0.0569], ["Ga", 0.5018, 0.8359, 0.0564], ["Ga", 0.5014, 0.3343, 0.0543], ["Ga", 0.667, 0.6665, 0.055], ["Ga", 0.8313, 0.0007, 0.0573], ["Ga", 0.667, 0.167, 0.055], ["Ga", 0.8328, 0.499, 0.055], ["Ga", 0.9997, 0.8303, 0.0565], ["Ga", 0.0005, 0.3344, 0.0559], ["N", 0.0, 0.5, 0.0696], ["N", 0.1667, 0.8333, 0.0696], ["N", 0.0, 0.0, 0.0696], ["N", 0.1667, 0.3333, 0.0696], ["N", 0.3333, 0.6667, 0.0696], ["N", 0.3333, 0.1667, 0.0696], ["N", 0.5, 0.5, 0.0696], ["N", 0.6667, 0.8333, 0.0696], ["N", 0.5, 0.0, 0.0696], ["N", 0.6667, 0.3333, 0.0696], ["N", 0.8333, 0.6667, 0.0696], ["N", 0.8333, 0.1667, 0.0696], ["Ga", 0.0, 0.5, 0.1116], ["Ga", 0.1667, 0.8333, 0.1116], ["Ga", 0.0, 0.0, 0.1116], ["Ga", 0.1667, 0.3333, 0.1116], ["Ga", 0.3333, 0.6667, 0.1116], ["Ga", 0.3333, 0.1667, 0.1116], ["Ga", 0.5, 0.5, 0.1116], ["Ga", 0.6667, 0.8333, 0.1116], ["Ga", 0.5, 0.0, 0.1116], ["Ga", 0.6667, 0.3333, 0.1116], ["Ga", 0.8333, 0.6667, 0.1116], ["Ga", 0.8333, 0.1667, 0.1116], ["N", 0.1667, 0.6667, 0.1254], ["N", 0.3333, 1.0, 0.1254], ["N", 0.1667, 0.1667, 0.1254], ["N", 0.3333, 0.5, 0.1254], ["N", 0.5, 0.8333, 0.1254], ["N", 0.5, 0.3333, 0.1254], ["N", 0.6667, 0.6667, 0.1254], ["N", 0.8333, 1.0, 0.1254], ["N", 0.6667, 0.1667, 0.1254], ["N", 0.8333, 0.5, 0.1254], ["N", 0.0, 0.8333, 0.1254], ["N", 1.0, 0.3333, 0.1254], ["Ga", 0.1667, 0.6667, 0.1674], ["Ga", 0.3333, 1.0, 0.1674], ["Ga", 0.1667, 0.1667, 0.1674], ["Ga", 0.3333, 0.5, 0.1674], ["Ga", 0.5, 0.8333, 0.1674], ["Ga", 0.5, 0.3333, 0.1674], ["Ga", 0.6667, 0.6667, 0.1674], ["Ga", 0.8333, 1.0, 0.1674], ["Ga", 0.6667, 0.1667, 0.1674], ["Ga", 0.8333, 0.5, 0.1674], ["Ga", 0.0, 0.8333, 0.1674], ["Ga", 1.0, 0.3333, 0.1674], ["N", 0.0, 0.5, 0.1812], ["N", 0.1667, 0.8333, 0.1812], ["N", 0.0, 0.0, 0.1812], ["N", 0.1667, 0.3333, 0.1812], ["N", 0.3333, 0.6667, 0.1812], ["N", 0.3333, 0.1667, 0.1812], ["N", 0.5, 0.5, 0.1812], ["N", 0.6667, 0.8333, 0.1812], ["N", 0.5, 0.0, 0.1812], ["N", 0.6667, 0.3333, 0.1812], ["N", 0.8333, 0.6667, 0.1812], ["N", 0.8333, 0.1667, 0.1812], ["Ga", 0.0, 0.5, 0.2232], ["Ga", 0.1667, 0.8333, 0.2232], ["Ga", 0.0, 0.0, 0.2232], ["Ga", 0.1667, 0.3333, 0.2232], ["Ga", 0.3333, 0.6667, 0.2232], ["Ga", 0.3333, 0.1667, 0.2232], ["Ga", 0.5, 0.5, 0.2232], ["Ga", 0.6667, 0.8333, 0.2232], ["Ga", 0.5, 0.0, 0.2232], ["Ga", 0.6667, 0.3333, 0.2232], ["Ga", 0.8333, 0.6667, 0.2232], ["Ga", 0.8333, 0.1667, 0.2232], ["N", 0.1667, 0.6667, 0.237], ["N", 0.3333, 1.0, 0.237], ["N", 0.1667, 0.1667, 0.237], ["N", 0.3333, 0.5, 0.237], ["N", 0.5, 0.8333, 0.237], ["N", 0.5, 0.3333, 0.237], ["N", 0.6667, 0.6667, 0.237], ["N", 0.8333, 1.0, 0.237], ["N", 0.6667, 0.1667, 0.237], ["N", 0.8333, 0.5, 0.237], ["N", 0.0, 0.8333, 0.237], ["N", 1.0, 0.3333, 0.237], ["H", 0.3333, 1.0, 0.2589], ["H", 0.1667, 0.1667, 0.2589], ["H", 0.3333, 0.5, 0.2589], ["H", 0.5, 0.8333, 0.2589], ["H", 0.6667, 0.6667, 0.2589], ["H", 0.6667, 0.1667, 0.2589], ["H", 0.8333, 0.5, 0.2589], ["H", 0.0, 0.8333, 0.2589], ["H", 1.0, 0.3333, 0.2589], ["Tb", 0.4135, 0.3839, 0.7684], ["Y", 0.2571, 0.5817, 0.7346], ["O", 0.2681, 0.762, 0.8711], ["Y", 0.021, 0.5881, 0.863], ["O", 0.8919, 0.1801, 0.9626], ["Tb", 0.6936, 0.0209, 0.6711], ["O", 0.8981, 0.2428, 0.9039], ["O", 0.1632, 0.8557, 0.9594], ["O", 0.7777, 0.2146, 0.7663], ["Tb", 0.456, 0.1718, 0.6682], ["O", 0.2675, 0.9879, 0.9077], ["O", 0.0545, 0.4647, 0.7583], ["Y", 0.2614, 0.3145, 0.8367], ["O", 0.2155, 0.3548, 0.9641], ["O", 0.2071, 0.2192, 0.7503], ["O", 0.6688, 0.8539, 0.64], ["O", 0.3195, 0.9553, 0.8206], ["O", 0.1255, 0.3846, 0.7011], ["O", 0.0487, 0.2398, 0.8083], ["O", 0.6023, 0.3406, 0.774], ["O", 0.6896, 0.8691, 0.9618], ["Y", 0.6727, 0.6989, 0.6668], ["O", 0.3302, 0.6408, 0.6856], ["O", 0.0013, 0.4973, 0.9589], ["Tb", 0.6051, 0.2061, 0.7343], ["O", 0.138, 0.1, 0.8548], ["Y", 0.4273, 0.8325, 0.8284], ["O", 0.6937, 0.6466, 0.8939], ["O", 0.5144, 0.9944, 0.9586], ["O", 0.5422, 0.0543, 0.6981], ["Tb", 0.8315, 0.8994, 0.7247], ["Y", 0.368, 0.376, 0.9277], ["Tb", 0.9994, 0.7181, 0.7311], ["O", 0.1764, 0.3775, 0.642], ["Tb", 0.6145, 0.452, 0.8685], ["O", 0.3251, 0.1718, 0.9577], ["Y", 0.2751, 0.8734, 0.774], ["O", 0.0209, 0.9912, 0.6425], ["O", 0.0831, 0.8773, 0.7726], ["Tb", 0.0912, 0.081, 0.7872], ["O", 0.8108, 0.3417, 0.711], ["Tb", 0.2521, 0.0965, 0.7212], ["O", 0.1587, 0.4701, 0.8518], ["Tb", 0.8334, 0.4298, 0.7778], ["O", 0.0277, 0.653, 0.9087], ["O", 0.4081, 0.512, 0.7315], ["Tb", 0.4951, 0.1642, 0.8054], ["O", 0.8356, 0.6623, 0.9588], ["Tb", 0.0419, 0.8299, 0.6671], ["O", 0.8112, 0.6778, 0.6992], ["Tb", 0.3565, 0.8518, 0.685], ["O", 0.5975, 0.0783, 0.9024], ["Y", 0.0632, 0.3593, 0.9364], ["O", 0.2636, 0.9777, 0.6819], ["O", 0.0344, 0.9209, 0.7121], ["O", 0.5816, 0.0104, 0.8058], ["O", 0.2442, 0.7761, 0.7306], ["Tb", 0.1349, 0.0193, 0.9351], ["Y", 0.2281, 0.7609, 0.9233], ["Y", 0.8975, 0.7263, 0.8078], ["Y", 0.8077, 0.0748, 0.8022], ["O", 0.3344, 0.4668, 0.8003], ["O", 0.1847, 0.772, 0.642], ["Tb", 0.4924, 0.1496, 0.9313], ["Y", 0.7323, 0.0446, 0.9325], ["O", 0.6801, 0.3125, 0.9586], ["Y", 0.14, 0.4788, 0.8038], ["O", 0.9389, 0.4617, 0.6402], ["O", 0.3218, 0.213, 0.804], ["O", 0.6403, 0.3271, 0.6444], ["Y", 0.3559, 0.434, 0.6875], ["O", 0.5415, 0.3488, 0.9127], ["O", 0.0301, 0.6328, 0.6901], ["O", 0.8504, 0.6214, 0.7642], ["O", 0.0173, 0.7745, 0.8484], ["O", 0.5785, 0.255, 0.846], ["O", 0.9555, 0.5193, 0.816], ["O", 0.8096, 0.4378, 0.882], ["Y", 0.7282, 0.2137, 0.8701], ["O", 0.4947, 0.2873, 0.7074], ["Y", 0.947, 0.2564, 0.7342], ["O", 0.2979, 0.7027, 0.7921], ["Tb", 0.1224, 0.5258, 0.6659], ["O", 0.4974, 0.5095, 0.6472], ["O", 0.6515, 0.8354, 0.6978], ["Y", 0.3437, 0.598, 0.8773], ["O", 0.5175, 0.5395, 0.9582], ["O", 0.8081, 0.0868, 0.8502], ["O", 0.3918, 0.4265, 0.8751], ["O", 0.837, 0.6697, 0.6427], ["Tb", 0.8069, 0.4773, 0.676], ["Tb", 0.0484, 0.1772, 0.6668], ["O", 0.4977, 0.9993, 0.6445], ["Y", 0.2113, 0.9491, 0.86], ["O", 0.5353, 0.7613, 0.8565], ["Tb", 0.7433, 0.8015, 0.8586], ["O", 0.9017, 0.0488, 0.7597], ["O", 0.3953, 0.0753, 0.7547], ["O", 0.8425, 0.9402, 0.9057], ["O", 0.8683, 0.9081, 0.8133], ["O", 0.7117, 0.6172, 0.8344], ["O", 0.8647, 0.1598, 0.6422], ["Tb", 0.9813, 0.1264, 0.8797], ["O", 0.145, 0.2077, 0.9149], ["Y", 0.7, 0.714, 0.936], ["Y", 0.8314, 0.4935, 0.9301], ["O", 0.2572, 0.2144, 0.6796], ["O", 0.2661, 0.569, 0.9204], ["O", 0.8862, 0.091, 0.7]]}, "structure_after_r2scan": {"lattice_angstrom": [[9.567, 5.524, 0.0], [-9.567, 5.524, 0.0], [0.0, 0.0, 46.54]], "sites_fractional": [["Ga", 0.9848, 0.4923, 0.6035], ["Ga", 0.1679, 0.8251, 0.6036], ["Ga", 0.9979, 0.9951, 0.6026], ["Ga", 0.1628, 0.3401, 0.6057], ["Ga", 0.3292, 0.6657, 0.5962], ["Ga", 0.3295, 0.1673, 0.5951], ["Ga", 0.4968, 0.5013, 0.6065], ["Ga", 0.6676, 0.8382, 0.6018], ["Ga", 0.4996, 0.0008, 0.6054], ["Ga", 0.6658, 0.3319, 0.605], ["Ga", 0.8282, 0.6629, 0.6035], ["Ga", 0.8386, 0.1676, 0.6052], ["N", 0.1587, 0.6571, 0.5881], ["N", 0.3316, 0.999, 0.5895], ["N", 0.1633, 0.171, 0.5896], ["N", 0.3325, 0.4993, 0.5897], ["N", 0.4959, 0.8346, 0.5888], ["N", 0.4975, 0.3363, 0.5897], ["N", 0.6614, 0.6657, 0.5898], ["N", 0.8359, 0.0012, 0.5883], ["N", 0.6677, 0.1651, 0.5906], ["N", 0.8235, 0.4976, 0.5881], ["N", 0.0011, 0.8284, 0.5895], ["N", 0.9988, 0.3337, 0.589], ["Ga", 0.1635, 0.6646, 0.5464], ["Ga", 0.3335, 0.998, 0.5469], ["Ga", 0.1638, 0.1675, 0.5469], ["Ga", 0.3334, 0.4979, 0.5472], ["Ga", 0.5012, 0.8351, 0.5466], ["Ga", 0.5028, 0.3365, 0.5472], ["Ga", 0.6662, 0.6662, 0.548], ["Ga", 0.834, 0.0012, 0.5472], ["Ga", 0.668, 0.1671, 0.5485], ["Ga", 0.832, 0.4999, 0.5472], ["Ga", 0.9995, 0.832, 0.5477], ["Ga", 0.9994, 0.3332, 0.5478], ["N", 0.0, 0.5, 0.5333], ["N", 0.1667, 0.8333, 0.5333], ["N", 0.0, 0.0, 0.5333], ["N", 0.1667, 0.3333, 0.5333], ["N", 0.3333, 0.6667, 0.5333], ["N", 0.3333, 0.1667, 0.5333], ["N", 0.5, 0.5, 0.5333], ["N", 0.6667, 0.8333, 0.5333], ["N", 0.5, 0.0, 0.5333], ["N", 0.6667, 0.3333, 0.5333], ["N", 0.8333, 0.6667, 0.5333], ["N", 0.8333, 0.1667, 0.5333], ["Ga", 0.0, 0.5, 0.4913], ["Ga", 0.1667, 0.8333, 0.4913], ["Ga", 0.0, 0.0, 0.4913], ["Ga", 0.1667, 0.3333, 0.4913], ["Ga", 0.3333, 0.6667, 0.4913], ["Ga", 0.3333, 0.1667, 0.4913], ["Ga", 0.5, 0.5, 0.4913], ["Ga", 0.6667, 0.8333, 0.4913], ["Ga", 0.5, 0.0, 0.4913], ["Ga", 0.6667, 0.3333, 0.4913], ["Ga", 0.8333, 0.6667, 0.4913], ["Ga", 0.8333, 0.1667, 0.4913], ["N", 0.1667, 0.6667, 0.4775], ["N", 0.3333, 1.0, 0.4775], ["N", 0.1667, 0.1667, 0.4775], ["N", 0.3333, 0.5, 0.4775], ["N", 0.5, 0.8333, 0.4775], ["N", 0.5, 0.3333, 0.4775], ["N", 0.6667, 0.6667, 0.4775], ["N", 0.8333, 1.0, 0.4775], ["N", 0.6667, 0.1667, 0.4775], ["N", 0.8333, 0.5, 0.4775], ["N", 0.0, 0.8333, 0.4775], ["N", 1.0, 0.3333, 0.4775], ["Ga", 0.1667, 0.6667, 0.4355], ["Ga", 0.3333, 1.0, 0.4355], ["Ga", 0.1667, 0.1667, 0.4355], ["Ga", 0.3333, 0.5, 0.4355], ["Ga", 0.5, 0.8333, 0.4355], ["Ga", 0.5, 0.3333, 0.4355], ["Ga", 0.6667, 0.6667, 0.4355], ["Ga", 0.8333, 1.0, 0.4355], ["Ga", 0.6667, 0.1667, 0.4355], ["Ga", 0.8333, 0.5, 0.4355], ["Ga", 0.0, 0.8333, 0.4355], ["Ga", 1.0, 0.3333, 0.4355], ["N", 0.0, 0.5, 0.4217], ["N", 0.1667, 0.8333, 0.4217], ["N", 0.0, 0.0, 0.4217], ["N", 0.1667, 0.3333, 0.4217], ["N", 0.3333, 0.6667, 0.4217], ["N", 0.3333, 0.1667, 0.4217], ["N", 0.5, 0.5, 0.4217], ["N", 0.6667, 0.8333, 0.4217], ["N", 0.5, 0.0, 0.4217], ["N", 0.6667, 0.3333, 0.4217], ["N", 0.8333, 0.6667, 0.4217], ["N", 0.8333, 0.1667, 0.4217], ["Ga", 0.0, 0.5, 0.3796], ["Ga", 0.1667, 0.8333, 0.3796], ["Ga", 0.0, 0.0, 0.3796], ["Ga", 0.1667, 0.3333, 0.3796], ["Ga", 0.3333, 0.6667, 0.3796], ["Ga", 0.3333, 0.1667, 0.3796], ["Ga", 0.5, 0.5, 0.3796], ["Ga", 0.6667, 0.8333, 0.3796], ["Ga", 0.5, 0.0, 0.3796], ["Ga", 0.6667, 0.3333, 0.3796], ["Ga", 0.8333, 0.6667, 0.3796], ["Ga", 0.8333, 0.1667, 0.3796], ["N", 0.1667, 0.6667, 0.3659], ["N", 0.3333, 1.0, 0.3659], ["N", 0.1667, 0.1667, 0.3659], ["N", 0.3333, 0.5, 0.3659], ["N", 0.5, 0.8333, 0.3659], ["N", 0.5, 0.3333, 0.3659], ["N", 0.6667, 0.6667, 0.3659], ["N", 0.8333, 1.0, 0.3659], ["N", 0.6667, 0.1667, 0.3659], ["N", 0.8333, 0.5, 0.3659], ["N", 0.0, 0.8333, 0.3659], ["N", 1.0, 0.3333, 0.3659], ["H", 0.3333, 1.0, 0.344], ["H", 0.1667, 0.1667, 0.344], ["H", 0.3333, 0.5, 0.344], ["H", 0.5, 0.8333, 0.344], ["H", 0.6667, 0.6667, 0.344], ["H", 0.6667, 0.1667, 0.344], ["H", 0.8333, 0.5, 0.344], ["H", 0.0, 0.8333, 0.344], ["H", 1.0, 0.3333, 0.344], ["Ga", 0.0001, 0.4975, 0.9985], ["Ga", 0.1727, 0.8382, 0.9975], ["Ga", 0.9993, 0.0002, 0.0087], ["Ga", 0.1731, 0.337, 0.0011], ["Ga", 0.3357, 0.6658, 0.0069], ["Ga", 0.3365, 0.1693, 0.998], ["Ga", 0.5049, 0.5057, 0.9976], ["Ga", 0.67, 0.836, 0.0], ["Ga", 0.5067, 0.002, 0.9977], ["Ga", 0.6707, 0.3292, 0.9978], ["Ga", 0.8343, 0.663, 0.9976], ["Ga", 0.8435, 0.1727, 0.9999], ["N", 0.168, 0.6688, 0.0127], ["N", 0.3389, 0.0036, 0.0126], ["N", 0.1701, 0.1664, 0.0142], ["N", 0.3411, 0.5029, 0.0153], ["N", 0.5025, 0.8344, 0.0139], ["N", 0.5033, 0.336, 0.0118], ["N", 0.6724, 0.6699, 0.0132], ["N", 0.834, 0.0016, 0.0154], ["N", 0.6726, 0.1653, 0.0137], ["N", 0.8351, 0.4996, 0.013], ["N", 0.0017, 0.8318, 0.0129], ["N", 0.0077, 0.3383, 0.0148], ["Ga", 0.1647, 0.6665, 0.0557], ["Ga", 0.3348, 0.0011, 0.0546], ["Ga", 0.1696, 0.1685, 0.0566], ["Ga", 0.3352, 0.4994, 0.0567], ["Ga", 0.5018, 0.8357, 0.0561], ["Ga", 0.5012, 0.3341, 0.0543], ["Ga", 0.6674, 0.6665, 0.0549], ["Ga", 0.8314, 0.0006, 0.057], ["Ga", 0.6673, 0.1669, 0.0551], ["Ga", 0.8328, 0.4992, 0.0548], ["Ga", 0.9996, 0.8301, 0.0559], ["Ga", 0.0005, 0.3342, 0.0558], ["N", 0.0, 0.5, 0.0696], ["N", 0.1667, 0.8333, 0.0696], ["N", 0.0, 0.0, 0.0696], ["N", 0.1667, 0.3333, 0.0696], ["N", 0.3333, 0.6667, 0.0696], ["N", 0.3333, 0.1667, 0.0696], ["N", 0.5, 0.5, 0.0696], ["N", 0.6667, 0.8333, 0.0696], ["N", 0.5, 0.0, 0.0696], ["N", 0.6667, 0.3333, 0.0696], ["N", 0.8333, 0.6667, 0.0696], ["N", 0.8333, 0.1667, 0.0696], ["Ga", 0.0, 0.5, 0.1116], ["Ga", 0.1667, 0.8333, 0.1116], ["Ga", 0.0, 0.0, 0.1116], ["Ga", 0.1667, 0.3333, 0.1116], ["Ga", 0.3333, 0.6667, 0.1116], ["Ga", 0.3333, 0.1667, 0.1116], ["Ga", 0.5, 0.5, 0.1116], ["Ga", 0.6667, 0.8333, 0.1116], ["Ga", 0.5, 0.0, 0.1116], ["Ga", 0.6667, 0.3333, 0.1116], ["Ga", 0.8333, 0.6667, 0.1116], ["Ga", 0.8333, 0.1667, 0.1116], ["N", 0.1667, 0.6667, 0.1254], ["N", 0.3333, 1.0, 0.1254], ["N", 0.1667, 0.1667, 0.1254], ["N", 0.3333, 0.5, 0.1254], ["N", 0.5, 0.8333, 0.1254], ["N", 0.5, 0.3333, 0.1254], ["N", 0.6667, 0.6667, 0.1254], ["N", 0.8333, 1.0, 0.1254], ["N", 0.6667, 0.1667, 0.1254], ["N", 0.8333, 0.5, 0.1254], ["N", 0.0, 0.8333, 0.1254], ["N", 1.0, 0.3333, 0.1254], ["Ga", 0.1667, 0.6667, 0.1674], ["Ga", 0.3333, 1.0, 0.1674], ["Ga", 0.1667, 0.1667, 0.1674], ["Ga", 0.3333, 0.5, 0.1674], ["Ga", 0.5, 0.8333, 0.1674], ["Ga", 0.5, 0.3333, 0.1674], ["Ga", 0.6667, 0.6667, 0.1674], ["Ga", 0.8333, 1.0, 0.1674], ["Ga", 0.6667, 0.1667, 0.1674], ["Ga", 0.8333, 0.5, 0.1674], ["Ga", 0.0, 0.8333, 0.1674], ["Ga", 1.0, 0.3333, 0.1674], ["N", 0.0, 0.5, 0.1812], ["N", 0.1667, 0.8333, 0.1812], ["N", 0.0, 0.0, 0.1812], ["N", 0.1667, 0.3333, 0.1812], ["N", 0.3333, 0.6667, 0.1812], ["N", 0.3333, 0.1667, 0.1812], ["N", 0.5, 0.5, 0.1812], ["N", 0.6667, 0.8333, 0.1812], ["N", 0.5, 0.0, 0.1812], ["N", 0.6667, 0.3333, 0.1812], ["N", 0.8333, 0.6667, 0.1812], ["N", 0.8333, 0.1667, 0.1812], ["Ga", 0.0, 0.5, 0.2232], ["Ga", 0.1667, 0.8333, 0.2232], ["Ga", 0.0, 0.0, 0.2232], ["Ga", 0.1667, 0.3333, 0.2232], ["Ga", 0.3333, 0.6667, 0.2232], ["Ga", 0.3333, 0.1667, 0.2232], ["Ga", 0.5, 0.5, 0.2232], ["Ga", 0.6667, 0.8333, 0.2232], ["Ga", 0.5, 0.0, 0.2232], ["Ga", 0.6667, 0.3333, 0.2232], ["Ga", 0.8333, 0.6667, 0.2232], ["Ga", 0.8333, 0.1667, 0.2232], ["N", 0.1667, 0.6667, 0.237], ["N", 0.3333, 1.0, 0.237], ["N", 0.1667, 0.1667, 0.237], ["N", 0.3333, 0.5, 0.237], ["N", 0.5, 0.8333, 0.237], ["N", 0.5, 0.3333, 0.237], ["N", 0.6667, 0.6667, 0.237], ["N", 0.8333, 1.0, 0.237], ["N", 0.6667, 0.1667, 0.237], ["N", 0.8333, 0.5, 0.237], ["N", 0.0, 0.8333, 0.237], ["N", 1.0, 0.3333, 0.237], ["H", 0.3333, 1.0, 0.2589], ["H", 0.1667, 0.1667, 0.2589], ["H", 0.3333, 0.5, 0.2589], ["H", 0.5, 0.8333, 0.2589], ["H", 0.6667, 0.6667, 0.2589], ["H", 0.6667, 0.1667, 0.2589], ["H", 0.8333, 0.5, 0.2589], ["H", 0.0, 0.8333, 0.2589], ["H", 1.0, 0.3333, 0.2589], ["Tb", 0.3976, 0.3692, 0.7666], ["Y", 0.2555, 0.5875, 0.7381], ["O", 0.2709, 0.7588, 0.8715], ["Y", 0.0239, 0.5756, 0.8638], ["O", 0.8917, 0.1762, 0.9626], ["Tb", 0.6824, 0.0244, 0.6717], ["O", 0.8944, 0.2376, 0.9033], ["O", 0.1685, 0.8509, 0.9589], ["O", 0.7742, 0.2048, 0.7653], ["Tb", 0.4435, 0.1655, 0.6698], ["O", 0.2672, 0.9852, 0.907], ["O", 0.0492, 0.4506, 0.7586], ["Y", 0.2541, 0.3066, 0.8361], ["O", 0.2151, 0.3584, 0.964], ["O", 0.1759, 0.2091, 0.7518], ["O", 0.6673, 0.8596, 0.6401], ["O", 0.303, 0.9459, 0.8176], ["O", 0.1098, 0.3388, 0.7028], ["O", 0.0324, 0.2305, 0.8091], ["O", 0.6032, 0.3402, 0.7739], ["O", 0.6888, 0.8635, 0.9615], ["Y", 0.6559, 0.697, 0.6665], ["O", 0.2767, 0.6098, 0.688], ["O", 0.9962, 0.4855, 0.9596], ["Tb", 0.6146, 0.2115, 0.7318], ["O", 0.1309, 0.0888, 0.8534], ["Y", 0.4047, 0.8173, 0.8242], ["O", 0.6139, 0.6418, 0.8934], ["O", 0.5196, 0.9963, 0.959], ["O", 0.5254, 0.0496, 0.6984], ["Tb", 0.7956, 0.8778, 0.7245], ["Y", 0.366, 0.3788, 0.9279], ["Tb", 0.9826, 0.7198, 0.7299], ["O", 0.1638, 0.3625, 0.6448], ["Tb", 0.6035, 0.4435, 0.8699], ["O", 0.3204, 0.1674, 0.958], ["Y", 0.2785, 0.8823, 0.7693], ["O", 0.0262, 0.992, 0.6408], ["O", 0.0957, 0.9009, 0.7637], ["Tb", 0.0773, 0.065, 0.7896], ["O", 0.8318, 0.3412, 0.7051], ["Tb", 0.2149, 0.071, 0.723], ["O", 0.1689, 0.4733, 0.8513], ["Tb", 0.8362, 0.423, 0.7776], ["O", 0.0281, 0.6368, 0.9094], ["O", 0.3932, 0.5024, 0.731], ["Tb", 0.4907, 0.1631, 0.8045], ["O", 0.8309, 0.6543, 0.9578], ["Tb", 0.0315, 0.8215, 0.665], ["O", 0.7775, 0.6723, 0.7023], ["Tb", 0.3362, 0.834, 0.6817], ["O", 0.5976, 0.0776, 0.903], ["Y", 0.0636, 0.3569, 0.9353], ["O", 0.2469, 0.9652, 0.6846], ["O", 0.0037, 0.9183, 0.7076], ["O", 0.568, 0.0016, 0.8047], ["O", 0.2269, 0.7696, 0.7292], ["Tb", 0.1314, 0.0106, 0.9346], ["Y", 0.2324, 0.7564, 0.9212], ["Y", 0.885, 0.7115, 0.8115], ["Y", 0.7932, 0.0618, 0.8019], ["O", 0.3252, 0.4567, 0.7992], ["O", 0.1852, 0.7861, 0.6409], ["Tb", 0.4898, 0.1478, 0.9316], ["Y", 0.731, 0.0423, 0.9329], ["O", 0.6781, 0.3052, 0.9595], ["Y", 0.1319, 0.4664, 0.8035], ["O", 0.9228, 0.4593, 0.64], ["O", 0.3133, 0.2046, 0.8036], ["O", 0.6204, 0.3159, 0.6427], ["Y", 0.3334, 0.4345, 0.6858], ["O", 0.5494, 0.3587, 0.9153], ["O", 0.002, 0.6297, 0.6895], ["O", 0.8629, 0.6246, 0.7678], ["O", 0.0229, 0.7615, 0.8486], ["O", 0.5654, 0.2453, 0.8473], ["O", 0.9436, 0.495, 0.8183], ["O", 0.802, 0.4322, 0.8828], ["Y", 0.7226, 0.2075, 0.8696], ["O", 0.5604, 0.3284, 0.7014], ["Y", 0.9584, 0.2323, 0.7379], ["O", 0.2868, 0.6943, 0.7861], ["Tb", 0.0512, 0.4668, 0.6754], ["O", 0.4851, 0.5128, 0.6462], ["O", 0.6149, 0.8258, 0.6969], ["Y", 0.3617, 0.596, 0.8769], ["O", 0.5143, 0.5387, 0.9592], ["O", 0.7908, 0.0637, 0.8515], ["O", 0.3758, 0.4022, 0.8751], ["O", 0.8191, 0.6661, 0.6429], ["Tb", 0.7658, 0.4662, 0.6771], ["Tb", 0.0389, 0.1561, 0.6695], ["O", 0.4875, 0.9952, 0.6443], ["Y", 0.2114, 0.944, 0.8589], ["O", 0.5199, 0.7506, 0.8487], ["Tb", 0.7262, 0.8071, 0.8584], ["O", 0.8815, 0.0213, 0.762], ["O", 0.3953, 0.0906, 0.7521], ["O", 0.841, 0.9293, 0.9058], ["O", 0.8635, 0.8975, 0.8153], ["O", 0.7112, 0.6159, 0.8388], ["O", 0.8656, 0.1609, 0.6436], ["Tb", 0.9773, 0.1169, 0.8795], ["O", 0.1385, 0.2005, 0.9158], ["Y", 0.6921, 0.7082, 0.9351], ["Y", 0.8293, 0.481, 0.9309], ["O", 0.2653, 0.2126, 0.6834], ["O", 0.2678, 0.5629, 0.9194], ["O", 0.864, 0.0743, 0.7018]]}, "definitions": "The barrier for holes is the channel's valence edge less the insulator's, and that for electrons is the insulator's conduction edge less the channel's. By our own rule, the glass's valence edge passes over one filled level for every 20 anions, which in oxides usually puts it 0.2 to 0.7 eV under the highest, and with nitrogen can put it further. Its conduction edge passes over up to as many empty levels that are spread over fewer than ten atoms.", "run_times": ["r²SCAN and HSE06 on the channel's crystal in our DFT code (4 atoms): 11 s on 16 vCPUs (Intel Xeon).", "melt, quench and vibrations of the glass with PET-MAD, 6 runs (95 atoms): 1,433 to 2,100 s each on 4 vCPUs (AMD EPYC).", "r²SCAN relaxation of the glass in our DFT code, 6 runs (95 atoms): 122 to 414 s each on 16 vCPUs (AMD EPYC, Intel Xeon).", "levels of the glass in our DFT code, once with HSE06 and twice with dielectric-dependent PBE0, 6 runs (95 atoms): 198 to 350 s each on 16 vCPUs (AMD EPYC, Intel Xeon).", "melt and quench of the insulator on the channel with PET-MAD, 10 runs (277 atoms): 621 to 1,674 s each on 16 vCPUs (AMD EPYC, Intel Xeon).", "r²SCAN relaxation of the stack in our DFT code, 10 runs (367 atoms): 305 to 1,172 s each on 16 vCPUs (AMD EPYC, Intel Xeon)."]}